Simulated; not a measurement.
{"formula": "HfZnPN", "space_group": "R-3m", "property": "elastic stiffness", "method": {"name": "r²SCAN, from the stresses under strains of about 1% with the atoms relaxed, at 0 K", "program": "dft", "known_error": "In our tests of r²SCAN on semiconductors and insulators without moments, the bulk modulus was typically 6% from the measured one (167 crystals), and the shear modulus 4%, mostly too high (57). The strained cells have tetrahedra with Blöchl's correction."}, "notes": ["The constants are the independent ones, in Voigt's notation, with x along a and y in the plane of a and b.", "The first three moduli are a polycrystal's, as Hill's means of Reuss's and Voigt's bounds, and they give the sound speeds and the Debye temperature. The hydrostatic bulk modulus is a single crystal's, in the limit of zero pressure. The minimum conductivity is Cahill's estimate of what vibrations alone would carry in the same solid fully disordered, at high temperature, and isn't the crystal's.", "An elastically stable crystal can still have unstable vibrations.", "The values leave out spin–orbit coupling."], "caution": "The crystal's structure or ground state is in some doubt; see the notes after the results.", "structure": {"cell": {"a": 3.719, "c": 29.768}, "sites": [["Hf", "6c", 0, 0, 0.1245], ["Zn", "6c", 0, 0, 0.3048], ["P", "6c", 0, 0, 0.3911], ["N", "6c", 0, 0, 0.1953]], "relaxed_in": "r²SCAN", "starting_structure": "a calculated one from the Alexandria database"}, "values": {"bulk_modulus_GPa": 133, "shear_modulus_GPa": 62.3, "young_modulus_GPa": 162, "poisson_ratio": 0.3, "elastically_stable": true, "elastic_constants_GPa": {"C11": 237, "C12": 111, "C13": 69.2, "C33": 231, "C44": 58.6, "C14": -20.7}, "density_g_per_cm3": 8.07, "hydrostatic_bulk_modulus_GPa": 133, "bulk_modulus_bounds_GPa": [133, 134], "shear_modulus_bounds_GPa": [58.2, 66.4], "universal_anisotropy_index": 0.71, "bulk_over_shear_modulus": 2.14, "young_moduli_along_x_y_z_GPa": [163, 163, 204], "linear_compressibilities_along_x_y_z_per_TPa": [2.28, 2.28, 2.96], "longitudinal_sound_speed_km_per_s": 5.18, "transverse_sound_speed_km_per_s": 2.78, "mean_sound_speed_km_per_s": 3.1, "debye_temperature_K": 376, "minimum_lattice_thermal_conductivity_W_per_m_K": 0.99}, "ground_state": {"method": "r²SCAN", "program": "dft", "energy_above_hull_meV_per_atom": 40, "magnetic_order": "none"}, "notes_on_the_results": {"notes": ["The remaining notes are on the crystal's structure and ground state.", "In r²SCAN, a gap as narrow as this crystal's is often half the real one, or less."]}, "run_times": {"this_property": ["r²SCAN relaxation in a fixed cell for the elastic constants, 4 runs (8 atoms, 18×18×18 k-mesh): from 57 s (4 steps) to 82 s (5 steps) on 16 vCPUs (AMD EPYC), summing to 4.6 min."]}}